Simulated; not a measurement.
{"formula": "Y6WO12", "space_group": "R-3", "property": "point defect", "of": {"defect": "F on O's site", "site": ["O", "18f", 0.0318, 0.2234, 0.4002]}, "method": {"name": "HSE06 supercell at one k-point, with the atoms held where r²SCAN left them after a search in PBEsol, and corrected for its size", "program": "VASP 6.6.1, with our DFT code for the band gap and the permittivities, and pydefect 0.10.1 for the correction", "known_error": "Twenty donors' levels were 0.13 eV from measured ones on average, but the eight deeper than 0.1 eV were 0.3 off and the worst 1.2."}, "notes": ["Charges from +1 to −1 were calculated, in a supercell of 76 atoms whose images lie 9.8 Å apart. There, at one mean-value k-point, away from Γ, VASP relaxed nine defect structures with PBEsol, and then, with r²SCAN, the best at each charge that the defect held. A relaxation stops, often at its first step in the second functional, once it is predicted to gain under 4 meV more in the first or 8 meV in the second, and that gain is counted. One that runs out of steps may have up to 50 meV left. The size correction (after Kumagai and Oba) uses a static permittivity of 17 to 25 by axis. Of two sites it is on the one that is lowest at a charge of +1, by 0.20 eV in PBEsol. Its other charges were started only there, and on another site its levels may differ.", "Only the nearest neighbours are listed, so longer bonds may be left out.", "In such a compound of W, HSE06's gap may be too wide as well as too narrow, and the levels' depths err with it.", "The remaining notes are on the crystal's structure and ground state.", "In a wide-gap oxide of Ti, V, Nb, Ta, Mo or W, the gap in r²SCAN is typically 0 to 15% below the measured edge of absorption, by our tests."], "caution": "Some of these results are doubtful; see the notes after them.", "values": {"host_band_gap_eV": 4.53, "stable_charges": [1, 0], "transition_levels": [{"charges": "+1/0", "above_valence_band_eV": 3.55, "below_conduction_band_eV": 0.98}]}, "structure": {"cell": {"a": 9.762, "c": 9.324}, "sites": [["Y", "18f", 0.0419, 0.2545, 0.6439], ["W", "3a", 0, 0, 0], ["O", "18f", 0.0318, 0.2234, 0.4002], ["O", "18f", 0.0374, 0.1824, 0.8878]], "relaxed_in": "r²SCAN", "starting_structure": "a measured one from the Crystallography Open Database"}, "ground_state": {"method": "r²SCAN", "program": "our DFT code", "energy_above_hull_meV_per_atom": 0, "magnetic_order": "none"}, "notes_on_the_results": {"notes": ["VASP then ran HSE06 on two of the defect's structures and on the perfect cell, with the atoms held. Those are the states that were stable in r²SCAN or might become so, and the hybrid hasn't tested any other charge. The valence-band top is the perfect cell's highest level, moved by r²SCAN's step from its k-point to the true top, and the gap of 4.5 eV is HSE06's by our DFT code. These values leave out spin–orbit coupling, which narrows the ground state's gap by 0.09 eV.", "As the Fermi level rises through the gap, the defect's charge goes from +1 to 0. (+1/0) lies 3.55 eV above the valence-band top and 0.98 eV below the conduction-band bottom. No negative state was found to be stable in the gap.", "Counting from the valence-band top, the study from r²SCAN's energies, in the same gap, has (+1/0) at 3.73 eV.", "At a charge of +1, it has 4 Y at 2.25 to 2.49 Å and 3 O at 2.66 to 2.71 Å, where O had 4 Y at 2.18 to 2.29 Å and 3 O at 2.73 to 2.76 Å. At a charge of 0, with one unpaired electron and 87% of the atoms' spin on one W, it has 4 Y at 2.26 to 2.45 Å and 3 O at 2.66 to 2.70 Å, where O had 4 Y at 2.18 to 2.29 Å and 3 O at 2.73 to 2.76 Å.", "At a charge of −1 the extra electrons spread widely from each of the search's usual starting structures that settled in PBEsol, whose conduction band lies too low. So four distorted starting structures were relaxed again at a k-point where that band lies 0.06 eV higher. None gave a settled structure with those electrons localised in the gap. A DX centre isn't ruled out."]}, "run_times": {"this_property": ["Our DFT code, r²SCAN single point (19 atoms, 54 k-points): 8 s on 4 vCPUs (Intel Xeon).", "Our DFT code, HSE06 single point with band energies (19 atoms, 3×3×3 k-mesh, bands at 4 k-points): 59 s on 16 vCPUs (AMD EPYC).", "Our DFT code, r²SCAN single point with band energies (19 atoms, 100 k-points, bands at 4 k-points): 12 s on 4 vCPUs (AMD EPYC).", "Our DFT code, r²SCAN DFPT Γ-point phonons, permittivity and Born charges with their ground state (19 atoms, 54 k-points, further k-points of its own for the field's response): 30 s on 16 vCPUs (AMD EPYC).", "pydefect, finite-size charge corrections, 9 runs: 2 to 3 s each on 4 vCPUs (AMD EPYC), summing to 21 s.", "Its runs, timed or not, include those on the perfect crystal, and the semilocal search for the defect's structures."]}}